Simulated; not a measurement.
{"formula": "C24H32Cl4N8O2Pt", "space_group": "P-1", "property": "orbital make-up of the electronic states", "method": {"name": "r²SCAN+rVV10, with Löwdin's projections of the states", "program": "our DFT code", "known_error": "In our tests on 61 crystals, our DFT code and VASP agreed within 0.05 eV on a centre and 1 point on a share nine times in ten, but another choice of orbitals often changes a share by 10 to 60% of itself, and typically moves a centre by 0.1 eV, or by 0.3 for an early metal's d and 0.7 for a metal's p."}, "notes": ["Our DFT code projects the states on free atoms' orbitals, made orthogonal by Löwdin's method, and our own script averages over energy, so counts and shares are approximate.", "A shell's centre is the mean energy of the middle 80% of its filled states, over all its element's atoms, and its marks are the means around their 10% and 90% points. Its count includes its share of the bonds, so a formally empty shell has one too.", "What a shell has below the lowest energy that is counted, as in the 2s bands of N, O and F, is left out, so its count can be short.", "Energies are from the valence-band top, and states are counted down to −12 eV. A shell may have gaps between its marks, so its centre is a mean and needn't be a level. Weight in a distant band can pull a mark far out, and the centre too.", "The shares of the highest filled and the lowest empty state are means over any states that are degenerate with them. Those within 0.3 eV can differ, since a flatter band nearby can outweigh that state.", "The rest of the states lies in shells that aren't named, such as most elements' outer s, or in no orbital, as between the atoms. Most metals' empty p shells aren't projected on, so their neighbours' counts and shares take in part of that weight.", "These states are calculated without spin–orbit coupling, which would split Pt 5d."], "caution": "The crystal's structure or ground state is in some doubt; see the notes after the results.", "values": {"filled_shells": {"N 2p": {"electrons_per_atom": 3.5, "centre_eV": -4.9, "lower_mark_eV": -9.3, "upper_mark_eV": -0.8}, "H 1s": {"electrons_per_atom": 0.6, "centre_eV": -5.44, "lower_mark_eV": -9.6, "upper_mark_eV": -2.9}, "Pt 5d": {"electrons_per_atom": 7.9, "centre_eV": -3.94, "lower_mark_eV": -6.3, "upper_mark_eV": -0.8}, "C 2p": {"electrons_per_atom": 2.8, "centre_eV": -4.74, "lower_mark_eV": -8.9, "upper_mark_eV": -1.2}, "O 2p": {"electrons_per_atom": 4.0, "centre_eV": -5.63, "lower_mark_eV": -9.1, "upper_mark_eV": -1.7}, "Cl 3p": {"electrons_per_atom": 5.4, "centre_eV": -2.0, "lower_mark_eV": -4.8, "upper_mark_eV": -0.8}}, "shares_within_0.3_eV_of_the_valence_band_top_percent": {"N 2p": 62, "C 2p": 25, "O 2p": 5, "Cl 3p": 3, "Pt 5d": 1, "H 1s": 1, "the rest": 3}, "shares_within_0.3_eV_of_the_conduction_band_bottom_percent": {"Cl 3p": 56, "Pt 5d": 37, "C 2p": 1, "the rest": 5}, "shares_of_the_highest_filled_state_percent": {"N 2p": 64, "C 2p": 24, "O 2p": 6, "Cl 3p": 3, "Pt 5d": 1, "the rest": 3}, "shares_of_the_lowest_empty_state_percent": {"Cl 3p": 56, "Pt 5d": 37, "C 2p": 1, "the rest": 6}}, "structure": {"cell": {"a": 9.23, "b": 9.473, "c": 10.091, "alpha": 66.12, "beta": 67.99, "gamma": 82.48}, "sites": [["N", "2i", 0.155, 0.9501, 0.8223], ["N", "2i", 0.3025, 0.9574, 0.548], ["N", "2i", 0.435, 0.1656, 0.0209], ["N", "2i", 0.4471, 0.0569, 0.15], ["H", "2i", -0.0111, 0.5324, 0.3565], ["H", "2i", 0.0535, 0.0769, 0.3508], ["H", "2i", 0.1208, 0.7096, 0.6122], ["H", "2i", 0.1163, 0.548, 0.8981], ["H", "2i", 0.1642, 0.0341, 0.7167], ["H", "2i", 0.1587, 0.6918, 0.0494], ["H", "2i", 0.2119, 0.443, 0.0292], ["H", "2i", 0.2727, 0.5589, 0.2904], ["H", "2i", 0.3201, 0.5249, 0.8275], ["H", "2i", 0.3599, 0.6899, 0.9532], ["H", "2i", 0.3348, 0.2264, 0.0302], ["H", "2i", 0.4132, 0.707, 0.4464], ["H", "2i", 0.447, 0.3442, 0.2561], ["H", "2i", 0.4363, 0.1659, 0.7126], ["H", "2i", 0.4715, 0.1276, 0.9331], ["H", "2i", 0.4444, 0.2188, 0.52], ["Pt", "1a", 0, 0, 0], ["C", "2i", 0.0037, 0.3027, 0.3587], ["C", "2i", 0.0647, 0.4379, 0.3423], ["C", "2i", 0.1012, 0.1823, 0.3381], ["C", "2i", 0.2231, 0.5428, 0.9221], ["C", "2i", 0.2245, 0.4528, 0.3051], ["C", "2i", 0.2356, 0.8312, 0.813], ["C", "2i", 0.2461, 0.6879, 0.9432], ["C", "2i", 0.2617, 0.1965, 0.3013], ["C", "2i", 0.3225, 0.333, 0.2842], ["C", "2i", 0.3678, 0.0675, 0.2825], ["C", "2i", 0.3848, 0.9426, 0.4187], ["C", "2i", 0.4862, 0.8089, 0.4063], ["O", "2i", 0.3218, 0.8255, 0.6747], ["Cl", "2i", 0.1365, 0.234, 0.8909], ["Cl", "2i", 0.1434, 0.8941, 0.1646]], "relaxed_in": "r²SCAN+rVV10", "starting_structure": "a measured one from the Crystallography Open Database"}, "ground_state": {"method": "r²SCAN+rVV10", "program": "our DFT code", "energy_above_hull_meV_per_atom": 295, "magnetic_order": "none"}, "notes_on_the_results": {"notes": ["The remaining notes are on the crystal's structure and ground state.", "In our tests on crystals of molecules, so narrow a gap in r²SCAN+rVV10 was typically 25 to 40% narrower than HSE06's."]}, "run_times": {"this_property": ["Our DFT code, r²SCAN+rVV10 single point with density of states (71 atoms, 3×3×3 k-mesh, 7×7×7 k-mesh for the density of states): 4.9 min on 16 vCPUs (Intel Xeon)."]}}